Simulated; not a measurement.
{"material": "amorphous SiO₂/largely crystalline HfO₂ with an oxide layer of 75% V and 25% Ti", "family": "dipole layers between amorphous silica and largely crystalline hafnia", "design": {"dopant": "V", "codopant": "Ti", "share": 25}, "added_cations_1e14_per_cm2": {"Ti": 1.81, "V": 5.44}, "method": "Learned potentials made this structure. NEP89 quenched the two films, and PET-MAD relaxed them, and then, with every mass set to 25 u, melted the middle of the stack at 5000 K, held it at 3200 K for 4.5 ps, cooled it to 1400 K in 9 ps and then to 100 K, and relaxed it. r²SCAN at 500 eV (PAW, Γ point, dipole correction) then relaxed it for up to 12 steps, towards 0.12 eV/Å. Atoms tagged 0 stayed where the potentials put them, and those tagged 2 moved as one body. The undoped stacks' and crystalline oxides' values were calculated beforehand in the DFT code, with the same PAW files. A threshold shift is the vacuum step of a blank, which is the same stack with a layer of HfO₂, less this stack's.", "check_against_measurements": "This method missed its check: for six elements, differences between mean shifts were 0.32 V off, where 0.25 was allowed and predicting no change gives 0.44. That supports a large change's direction, and not its size. The other quantities are unchecked. Measured with Ti alone, in other stacks: about +0.25 V for 1 nm of its oxide (Maeng et al., Applied Physics Letters 96, 082905, 2010). No measured shift was compared for V.", "limits": "There is no silicon channel, gate metal or fixed charge, and the layer was put at the interface by hand. The potentials have no explicit long-range electrostatics. PET-MAD's energies favour large dipoles more than r²SCAN's do, so it probably exaggerates differences between layers. The slab's free faces can set its gap. The melt's height is fixed by an assumed volume for each oxide, which the added thickness mostly repeats.", "note": "This is one small glass. Its step scatters from glass to glass by 0.6 to 1.2 V, depending on the layer, so only the mean of many is a prediction. A state's shares are as the DFT code divides it among the atoms, and another division would give other shares.", "zero_of_the_shifts": "The blank only adds HfO₂ to HfO₂, which should shift nothing, yet its vacuum step lies 0.26 ± 0.05 V from that of the stack with no layer, for an unknown cause. So the zero of these shifts is unsure by about that much, and those from the blank were mostly more negative than the measured ones. This layer's mean shift is negative from the blank and positive from the stack with no layer, so the calculation doesn't show which way it moves a threshold.", "threshold_shift_of_all_cells_V": {"mean": -0.222, "standard_error": 0.061, "cells": 125, "mean_from_the_stack_with_no_layer": 0.061}, "r2SCAN": {"vacuum_step_hafnia_less_silica_eV": -0.679, "slab_gap_eV": 1.408, "highest_filled_state_shares": {"Si": 0.0, "O": 0.95, "Hf": 0.05, "V": 0.0, "Ti": 0.0}, "lowest_empty_state_shares": {"Si": 0.01, "O": 0.23, "Hf": 0.0, "V": 0.74, "Ti": 0.01}, "threshold_shift_V": -0.926, "largest_force_left_eV_per_angstrom": 0.085, "dopants": {"Ti": {"effective_coordination_number": 4.48, "oxygen_bond_angstrom": 1.883, "share_of_its_oxygens_on_Si": 0.45, "share_of_its_oxygens_on_Hf": 0.36}, "V": {"effective_coordination_number": 4.04, "oxygen_bond_angstrom": 1.747, "share_of_its_oxygens_on_Si": 0.2, "share_of_its_oxygens_on_Hf": 0.64}}, "Si_O_Si_bridges": 43, "oxygens_on_one_Si": 10, "O_O_bonds": 0}, "structure_from_the_learned_potentials": {"cell_angstrom": [10.5, 10.5, 30.0], "elements": "Si Si O O Si O O Si O Si Si Si O O O O Si Si O O O O Si O O O O O Si O Si O O O O O Si O Si O Si O O O O O O O O O Si O Si Si Si Si O Si O O O O O Si Si O O O O O O Si O Hf O Hf O O O O O O O O O Hf O Hf Hf O O O O O O Hf Hf O Hf Hf O O O O O O Hf Hf O Hf Hf Hf O O Hf O Hf O O Hf O Hf O O Hf Hf O Hf O O O O O O Hf O O O O Hf O Hf O O V O V O O V O O O O O Ti V O O O Ti O O V V O O O O O O", "tags": "011000010001101000101101010110100101011010111000000101110001111011010101222121111121211212211212111121122221112122212222222212112221112211221111111111111111111111111111111", "positions_angstrom": [[4.136, 7.156, 6.4], [7.62, 0.532, 11.579], [7.662, 1.87, 10.67], [8.192, 3.64, 8.719], [0.783, 10.255, 6.052], [3.46, 0.611, 9.084], [5.888, 6.121, 8.619], [3.742, 6.43, 11.599], [10.328, 5.417, 7.997], [1.398, 2.364, 6.546], [1.23, 7.497, 5.972], [5.21, 6.899, 16.187], [8.266, 9.681, 10.934], [1.045, 3.868, 6.122], [2.512, 2.79, 10.053], [9.166, 0.664, 8.918], [3.33, 0.616, 7.477], [4.938, 7.411, 9.016], [5.019, 6.367, 12.595], [4.761, 0.127, 6.938], [4.578, 2.214, 13.418], [4.698, 5.393, 16.155], [5.347, 4.935, 7.597], [3.37, 0.801, 11.637], [4.253, 4.158, 8.506], [4.008, 7.987, 16.269], [7.31, 9.97, 7.153], [1.031, 6.335, 10.108], [8.892, 8.17, 10.784], [4.71, 5.647, 6.281], [8.543, 3.142, 10.199], [0.608, 2.029, 7.927], [0.932, 1.259, 5.417], [1.076, 0.58, 10.157], [3.703, 7.352, 7.959], [3.565, 4.982, 10.925], [5.804, 9.42, 7.222], [4.966, 2.745, 10.815], [9.046, 4.646, 12.669], [8.168, 1.87, 6.772], [0.014, 1.466, 9.309], [9.794, 10.191, 6.649], [8.104, 8.102, 13.621], [6.013, 0.468, 11.912], [2.285, 6.841, 12.25], [0.265, 6.257, 5.528], [1.03, 7.616, 7.601], [5.348, 8.243, 6.154], [2.071, 10.156, 7.071], [5.714, 8.797, 8.725], [7.937, 3.423, 7.145], [10.095, 2.684, 10.269], [8.584, 0.428, 7.396], [2.573, 1.174, 10.288], [3.864, 3.695, 10.029], [0.75, 6.647, 11.695], [6.418, 3.913, 6.968], [10.377, 4.962, 6.435], [2.784, 7.264, 5.544], [4.255, 7.478, 10.467], [10.223, 7.927, 11.737], [8.413, 4.376, 11.202], [9.25, 3.277, 13.496], [0.256, 6.779, 8.766], [4.795, 1.549, 11.928], [7.6, 7.235, 11.227], [2.973, 2.084, 6.848], [9.46, 7.699, 9.306], [0.846, 8.879, 5.201], [10.453, 5.455, 12.496], [8.918, 4.305, 6.19], [9.188, 1.747, 14.014], [3.581, 0.429, 24.735], [10.2, 7.427, 23.271], [6.067, 2.178, 22.971], [8.731, 9.345, 20.713], [6.064, 5.677, 22.978], [4.436, 7.395, 21.122], [9.097, 3.786, 16.8], [7.203, 5.587, 19.845], [8.337, 1.567, 15.415], [9.897, 5.182, 18.812], [0.815, 9.175, 22.979], [4.48, 4.995, 18.946], [0.813, 5.678, 22.984], [7.565, 8.813, 18.05], [9.782, 7.616, 21.022], [2.288, 2.178, 24.363], [6.118, 0.802, 19.597], [8.829, 3.926, 24.74], [8.79, 2.183, 22.776], [1.069, 9.005, 19.472], [4.775, 0.524, 21.021], [3.543, 2.184, 22.779], [10.085, 0.496, 21.016], [10.2, 3.927, 23.268], [3.31, 2.048, 20.527], [0.611, 9.338, 15.145], [8.238, 5.56, 17.794], [0.812, 3.843, 19.568], [6.065, 9.176, 22.976], [9.826, 2.293, 18.945], [8.639, 6.553, 15.914], [3.541, 9.175, 22.782], [3.578, 3.927, 24.738], [8.787, 5.676, 22.783], [2.286, 5.676, 24.368], [2.921, 8.86, 20.76], [6.092, 7.253, 14.791], [8.798, 2.18, 20.749], [2.286, 9.176, 24.366], [0.694, 0.409, 18.988], [8.829, 0.43, 24.73], [8.828, 7.427, 24.741], [7.535, 9.176, 24.364], [1.84, 5.522, 19.17], [10.203, 0.428, 23.263], [6.388, 3.926, 24.789], [3.538, 5.676, 22.781], [7.537, 2.178, 24.36], [3.578, 7.426, 24.736], [4.953, 0.428, 23.265], [6.39, 0.429, 24.789], [1.138, 3.926, 24.795], [0.408, 7.056, 19.392], [7.535, 5.676, 24.366], [4.968, 4.121, 21.135], [3.364, 5.663, 20.642], [1.14, 0.428, 24.789], [1.138, 7.429, 24.799], [6.387, 7.428, 24.792], [10.078, 3.72, 21.145], [7.001, 2.831, 20.069], [7.627, 1.655, 17.811], [4.95, 3.927, 23.264], [8.789, 9.173, 22.781], [1.903, 7.166, 20.94], [2.254, 0.349, 20.536], [0.815, 2.179, 22.976], [4.95, 7.425, 23.265], [4.67, 2.238, 18.946], [4.662, 3.726, 17.264], [9.163, 9.982, 18.78], [8.936, 7.406, 18.42], [4.138, 1.587, 14.998], [2.77, 0.527, 14.797], [6.113, 4.374, 19.725], [3.654, 8.641, 18.852], [6.057, 10.32, 17.735], [2.764, 8.581, 17.416], [6.887, 9.042, 19.868], [2.04, 10.208, 17.239], [0.207, 1.307, 14.346], [6.447, 7.173, 17.265], [3.322, 2.768, 15.972], [6.635, 0.706, 16.166], [9.094, 2.168, 17.182], [0.034, 1.054, 16.919], [7.558, 0.596, 20.989], [5.325, 0.162, 15.066], [6.796, 6.798, 12.797], [8.445, 0.8, 12.947], [6.583, 4.23, 17.867], [1.107, 0.28, 15.521], [7.768, 7.82, 15.215], [7.805, 9.376, 16.025], [2.349, 3.811, 20.95], [1.855, 2.213, 18.971], [5.657, 2.282, 16.135], [7.803, 5.434, 13.376], [1.535, 7.486, 17.472]]}, "structure_after_r2SCAN": {"cell_angstrom": [10.5, 10.5, 30.0], "elements": "Si Si O O Si O O Si O Si Si Si O O O O Si Si O O O O Si O O O O O Si O Si O O O O O Si O Si O Si O O O O O O O O O Si O Si Si Si Si O Si O O O O O Si Si O O O O O O Si O Hf O Hf O O O O O O O O O Hf O Hf Hf O O O O O O Hf Hf O Hf Hf O O O O O O Hf Hf O Hf Hf Hf O O Hf O Hf O O Hf O Hf O O Hf Hf O Hf O O O O O O Hf O O O O Hf O Hf O O V O V O O V O O O O O Ti V O O O Ti O O V V O O O O O O", "tags": "011000010001101000101101010110100101011010111000000101110001111011010101222121111121211212211212111121122221112122212222222212112221112211221111111111111111111111111111111", "positions_angstrom": [[4.136, 7.156, 6.4], [7.774, 0.626, 11.701], [7.793, 1.96, 10.785], [8.192, 3.64, 8.719], [0.783, 10.255, 6.052], [3.46, 0.611, 9.084], [5.888, 6.121, 8.619], [3.879, 6.464, 11.655], [10.328, 5.417, 7.997], [1.398, 2.364, 6.546], [1.23, 7.497, 5.972], [5.522, 7.294, 16.262], [8.433, 9.788, 11.037], [1.045, 3.868, 6.122], [2.592, 2.832, 10.107], [9.166, 0.664, 8.918], [3.33, 0.616, 7.477], [4.938, 7.411, 9.016], [5.144, 6.517, 12.666], [4.761, 0.127, 6.938], [4.801, 2.425, 13.362], [4.98, 5.8, 16.273], [5.347, 4.935, 7.597], [3.5, 0.871, 11.653], [4.253, 4.158, 8.506], [4.367, 8.428, 16.366], [7.31, 9.97, 7.153], [1.094, 6.362, 10.083], [9.011, 8.261, 10.838], [4.71, 5.647, 6.281], [8.618, 3.221, 10.208], [0.608, 2.029, 7.927], [0.932, 1.259, 5.417], [1.12, 0.638, 10.197], [3.703, 7.352, 7.959], [3.76, 4.993, 11.004], [5.804, 9.42, 7.222], [5.095, 2.749, 10.742], [9.152, 4.762, 12.645], [8.168, 1.87, 6.772], [0.031, 1.467, 9.317], [9.794, 10.191, 6.649], [8.311, 8.277, 13.634], [6.155, 0.54, 11.988], [2.399, 6.87, 12.242], [0.265, 6.257, 5.528], [1.03, 7.616, 7.601], [5.348, 8.243, 6.154], [2.071, 10.156, 7.071], [5.714, 8.797, 8.725], [7.937, 3.423, 7.145], [10.16, 2.74, 10.224], [8.584, 0.428, 7.396], [2.637, 1.214, 10.322], [3.953, 3.721, 10.054], [0.874, 6.72, 11.669], [6.418, 3.913, 6.968], [10.377, 4.962, 6.435], [2.784, 7.264, 5.544], [4.312, 7.49, 10.479], [10.386, 8.028, 11.72], [8.521, 4.492, 11.174], [9.428, 3.393, 13.437], [0.256, 6.779, 8.766], [4.934, 1.621, 11.925], [7.715, 7.356, 11.31], [2.973, 2.084, 6.848], [9.5, 7.727, 9.344], [0.846, 8.879, 5.201], [10.552, 5.566, 12.48], [8.918, 4.305, 6.19], [9.426, 1.907, 14.054], [4.009, 0.896, 24.817], [10.629, 7.893, 23.353], [6.495, 2.644, 23.053], [9.121, 9.8, 20.805], [6.492, 6.143, 23.06], [4.835, 7.852, 21.186], [9.458, 4.144, 16.857], [7.586, 6.009, 19.853], [8.666, 1.873, 15.509], [10.289, 5.579, 18.856], [1.244, 9.642, 23.061], [4.862, 5.402, 19.008], [1.241, 6.144, 23.066], [7.999, 9.224, 18.102], [10.184, 8.08, 21.068], [2.716, 2.644, 24.445], [6.53, 1.24, 19.65], [9.257, 4.392, 24.822], [9.218, 2.649, 22.857], [1.485, 9.442, 19.547], [5.199, 1.006, 21.093], [3.971, 2.651, 22.861], [10.488, 0.952, 21.083], [10.628, 4.394, 23.35], [3.72, 2.495, 20.616], [1.026, 9.623, 15.349], [8.636, 5.931, 17.841], [1.22, 4.282, 19.646], [6.494, 9.643, 23.058], [10.207, 2.709, 19.002], [8.954, 6.85, 15.904], [3.969, 9.642, 22.864], [4.007, 4.393, 24.819], [9.215, 6.142, 22.865], [2.715, 6.142, 24.45], [3.314, 9.292, 20.865], [6.336, 7.556, 14.817], [9.198, 2.631, 20.837], [2.714, 9.642, 24.448], [1.116, 0.84, 19.078], [9.257, 0.896, 24.812], [9.256, 7.893, 24.823], [7.964, 9.642, 24.446], [2.228, 5.971, 19.261], [10.632, 0.894, 23.344], [6.816, 4.392, 24.871], [3.966, 6.142, 22.863], [7.966, 2.644, 24.442], [4.006, 7.892, 24.818], [5.382, 0.894, 23.347], [6.818, 0.895, 24.871], [1.566, 4.392, 24.877], [0.791, 7.493, 19.451], [7.964, 6.142, 24.448], [5.401, 4.579, 21.201], [3.764, 6.116, 20.726], [1.569, 0.894, 24.871], [1.566, 7.895, 24.881], [6.816, 7.894, 24.874], [10.492, 4.157, 21.215], [7.407, 3.265, 20.12], [7.991, 2.034, 17.906], [5.378, 4.393, 23.346], [9.218, 9.64, 22.863], [2.296, 7.606, 21.029], [2.662, 0.797, 20.622], [1.244, 2.645, 23.058], [5.378, 7.891, 23.347], [5.078, 2.681, 19.005], [5.038, 4.103, 17.314], [9.572, 10.376, 18.841], [9.345, 7.788, 18.403], [4.488, 1.941, 15.024], [3.095, 0.903, 14.89], [6.488, 4.791, 19.76], [4.054, 9.09, 18.946], [6.436, 10.709, 17.789], [3.144, 9.027, 17.525], [7.319, 9.46, 19.913], [2.438, 10.661, 17.337], [0.454, 1.483, 14.365], [6.837, 7.585, 17.244], [3.711, 3.167, 15.985], [6.965, 1.086, 16.23], [9.467, 2.541, 17.276], [0.415, 1.454, 16.969], [7.955, 1.043, 21.052], [5.648, 0.524, 15.126], [6.93, 6.947, 12.902], [8.603, 0.916, 13.07], [6.958, 4.619, 17.893], [1.444, 0.616, 15.608], [8.045, 8.113, 15.264], [8.162, 9.691, 16.022], [2.763, 4.259, 21.027], [2.263, 2.655, 19.045], [6.027, 2.669, 16.131], [7.929, 5.542, 13.4], [1.922, 7.922, 17.566]]}, "run_times": ["melt and quench of 2 cells with the learned potential PET-MAD, 64 runs (171 atoms): 2,806 to 5,474 s each on 4 vCPUs (AMD EPYC, Intel Xeon).", "r²SCAN relaxation, 127 runs (171 atoms): 115 to 875 s each on 16 vCPUs (AMD EPYC, Intel Xeon).", "HSE06 single point, 4 runs (171 atoms): 516 to 1,240 s each on 16 vCPUs (AMD EPYC, Intel Xeon)."]}